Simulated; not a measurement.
{"formula": "BaCO3", "space_group": "Pnma", "property": "point defect", "of": {"defect": "O vacancy", "site": ["O", "8d", 0.0825, 0.0406, 0.8163]}, "method": {"name": "DD-RSH-CAM supercell at one k-point, with the atoms held where r²SCAN left them after a search in PBEsol, and corrected for its size", "program": "VASP 6.6.1, with our DFT code for the band gap and the permittivities, and pydefect 0.10.1 for the correction", "known_error": "Seven anion vacancies' levels were 0.2 eV from measured ones on average."}, "notes": ["Charges from +2 to −2 were calculated, in a supercell of 80 atoms whose images lie 11.0 Å apart. There, at one mean-value k-point, away from Γ, VASP relaxed nine defect structures with PBEsol, and then, with r²SCAN, the best at each charge that the defect held. A relaxation stops, often at its first step in the second functional, once it is predicted to gain under 4 meV more in the first or 8 meV in the second, and that gain is counted. One that runs out of steps may have up to 50 meV left. The size correction (after Kumagai and Oba) uses a static permittivity of 6.9 to 7.8 by axis. Of two sites it is on the one that is lowest at a charge of +2, by 0.07 eV in PBEsol. Its other charges were started only there, and on another site its levels may differ.", "VASP then ran DD-RSH-CAM on four of the defect's structures and on the perfect cell, with the atoms held. Those are the states that were stable in r²SCAN or might become so, and the hybrid hasn't tested any other charge. The valence-band top is the perfect cell's highest level, moved by r²SCAN's step from its k-point to the true top, and the gap of 9.1 eV is DD-RSH-CAM's by our DFT code. DD-RSH-CAM's share of exact exchange falls from 100% at short range to 37% at long range, which is the inverse of the crystal's electronic permittivity, and is half way between at 0.3 Å.", "The remaining notes are on the crystal's structure and ground state.", "The gap in r²SCAN is typically 20 to 30% too narrow, by our tests."], "caution": "Some of these results are doubtful; see the notes after them.", "structure": {"cell": {"a": 6.396, "b": 5.332, "c": 8.948}, "sites": [["Ba", "4c", 0.2458, 0.25, 0.0838], ["C", "4c", 0.0823, 0.25, 0.7441], ["O", "4c", 0.0892, 0.25, 0.6001], ["O", "8d", 0.0825, 0.0406, 0.8163]], "relaxed_in": "r²SCAN", "starting_structure": "a measured one from the Crystallography Open Database"}, "values": {"host_band_gap_eV": 9.1, "stable_charges": [2, 1, 0, -1], "transition_levels": [{"charges": "+2/+1", "above_valence_band_eV": 3.45, "below_conduction_band_eV": 5.65}, {"charges": "+1/0", "above_valence_band_eV": 4.57, "below_conduction_band_eV": 4.53}, {"charges": "0/-1", "above_valence_band_eV": 8.12, "below_conduction_band_eV": 0.98}]}, "ground_state": {"method": "r²SCAN", "program": "our DFT code", "energy_above_hull_meV_per_atom": 0, "magnetic_order": "none"}, "notes_on_the_results": {"notes": ["As the Fermi level rises through the gap, the defect's charge goes from +2 to +1, then 0, then −1. (+2/+1) lies 3.45 eV above the valence-band top and 5.65 eV below the conduction-band bottom. (+1/0) lies 4.57 eV above the valence-band top and 4.53 eV below the conduction-band bottom. (0/−1) lies 8.12 eV above the valence-band top and 0.98 eV below the conduction-band bottom.", "Counting from the valence-band top, the study from r²SCAN's energies, in HSE06's gap of 6.3 eV, has (+2/+1) at 1.48 eV; (+1/0) at 2.52 eV; (0/−1) at 5.88 eV. That puts (+2/+1) 4.80 eV, (+1/0) 3.75 eV and (0/−1) 0.40 eV below HSE06's conduction-band bottom.", "At a charge of +2, its nearest C (at first 1.29 Å away) moves about 0.35 Å outwards. At a charge of +1, with one unpaired electron and 97% of the atoms' spin on one C and two O, its nearest C (at first 1.29 Å away) moves by under 0.05 Å on average. At a charge of 0, its nearest C (at first 1.29 Å away) moves about 0.2 Å inwards. At a charge of −1, with one unpaired electron and 52% of the atoms' spin on one C, its nearest C (at first 1.29 Å away) moves about 0.2 Å inwards.", "At a charge of 0, DD-RSH-CAM leaves a force of 1.5 eV/Å, net of any in the perfect cell, on an atom, so that state might gain up to some tenths of an eV by relaxing.", "In the study in r²SCAN, the last electron at a charge of −1 is bound hardly more deeply, if at all, than one that traps itself in the perfect crystal, which gains 1.01 eV with its self-interaction avoided. So it may belong or pass to the host, and that charge may not be stable. In our tests on nine oxides of Zn, Cd or main-group metals, DD-RSH-CAM's gap was always wider than the measured one, by 0.7 eV on average. So this gap may be too wide, and levels may lie nearer one edge or both than is given."]}, "run_times": {"this_property": ["Our DFT code, r²SCAN DFPT permittivity and Born charges with their ground state (20 atoms, 36 k-points, further k-points of its own for the field's response): 12 s on 16 vCPUs (AMD EPYC).", "Our DFT code, RPA@r²SCAN dielectric matrix at one q-point with its ground state (20 atoms, 2 k-points, 1,273 empty bands, 150 eV screening cutoff): 30 s on 16 vCPUs (AMD EPYC).", "Our DFT code, DD-RSH-CAM single point (20 atoms, 24 k-points): 34 s on 16 vCPUs (Intel Xeon).", "Our DFT code, r²SCAN single point (20 atoms, 36 k-points): 11 s on 4 vCPUs (AMD EPYC).", "Our DFT code, HSE06 single point (20 atoms, 24 k-points): 39 s on 16 vCPUs (AMD EPYC).", "Our DFT code, r²SCAN single point with band energies (20 atoms, 90 k-points, bands at 4 k-points): 13 s on 4 vCPUs (AMD EPYC).", "Our DFT code, r²SCAN DFPT Γ-point phonons, permittivity and Born charges with their ground state (20 atoms, 36 k-points, further k-points of its own for the field's response): 31 s on 16 vCPUs (AMD EPYC).", "pydefect, finite-size charge corrections, 14 runs: 2 s each on 4 vCPUs, summing to 28 s.", "Its runs, timed or not, include those on the perfect crystal, and the semilocal search for the defect's structures."]}}